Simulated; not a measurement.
{"material": "Pd(111) on TiO₂(110) (rutile structure)", "family": "metal films on oxides and halides", "design": {"metal": "Pd(111)", "substrate": "TiO2(110)"}, "interface": "Pd(111) on TiO₂(110) (rutile structure)", "metal_structure": "fcc", "model": "A clean film on a clean face, at 0 K. It is strained to a common cell with at least six of its atoms to a layer, and never to a smaller one or a multiple of that, even where the two lattices match, so it usually meets the face at many different sites. The work of adhesion is the work to part them, or twice the metal's surface energy if that is less. The contact angle follows from it by the Young–Dupré equation.", "method": "r²SCAN+rVV10 with PAW, in the DFT code. The film was then moved to slabs of six and of seven layers, relaxed beforehand in the face's smallest cell. The work to part is the mean on those two, and the DFT structure and the distances are on seven layers. The ceramic's surface energy is the mean for slabs of six and of seven layers, which give 0.87 and 0.96 J/m², by r²SCAN+rVV10, with its own PAW datasets and a smooth cutoff centred on 540 eV. Those two had every atom free, 0.05 eV of smearing and a dipole correction. Each material's crystal, the ceramic's surface energy, the metal's and an insulator's band edges were calculated once beforehand, and aren't among this design's timed runs. The crystals and edges are from the DFT code, and a surface energy whose method isn't given above is from the DFT code.", "check_against_measurements": {"summary": "The work of adhesion was compared with published wetting, mostly read at second hand (Harding 1970, Ogino 1973, Li 1992, Gladkikh 2015, and others). Nearly all is of liquid drops, whose works were divided by 0.78, the median ratio of the liquids' measured tensions to the calculated surface energies. On 46 pairs, changes were 0.73 J/m² off, against 0.84 for predicting none, but changes of substrate alone were no better than predicting none, and Fe, Co and Ni on silica came out about 1 J/m² too low. So the least change is supported only for a change of metal. A single contact angle, fitted to all pairs, does better, at 0.60. Pairs that reacted in the laboratory were left out, though some are allowed here, such as Ti on MgO. The angle was not scored, and the height and the barrier are unchecked. Three pairs that were found later, on Y₂O₃ and BaTiO₃, were missed by 0.4 to 0.6 J/m², and leave those figures nearly as they are. Only 16 of the listed crystals were compared, so the rest are unchecked, as are films of Sb, Bi and compounds.", "properties": {"work of adhesion": {"bar": "missed, with an error in a change of 0.73 J/m² where at most 0.45 was allowed, and 73% of signs right where 80% were needed", "least_change_taken_as_resolved": "0.8 J/m²"}}, "failed": {"a work of adhesion's change between two substrates": "an error in a change of 0.68 J/m², against a bar of 0.45 and 0.60 for predicting no change"}}, "warnings": ["There is no Hubbard U, and no spin unless the metal is a magnet, so electrons that pass to the oxide's cations are poorly described."], "caution": "Some of these results are doubtful; see the notes after them.", "work_of_adhesion_J_per_m2": 0.84, "work_to_part_J_per_m2": 0.84, "work_to_part_before_sides_relax_J_per_m2": null, "work_to_part_by_PET_MAD_J_per_m2": null, "given_back_as_sides_relax_J_per_m2": null, "contact_angle_degrees": 124, "metal_surface_energy_J_per_m2": 1.89, "ceramic_surface_energy_mean_of_both_faces_J_per_m2": 0.91, "first_layer_above_highest_ceramic_atom_angstrom": 1.88, "first_layer_to_nearest_ceramic_atom": {"Pd–O": {"least_angstrom": 2.08, "mean_angstrom": 2.67, "film_atoms": 12, "film_atoms_near_the_least": 5, "near_means_within_angstrom": 0.35}, "Pd–Ti": {"least_angstrom": 3.22, "mean_angstrom": 3.39, "film_atoms": 12, "film_atoms_near_the_least": 9, "near_means_within_angstrom": 0.35}}, "in_the_top_angstrom_of_a_cell_of_the_bare_face": "1 O", "area_angstrom2": 76.5, "film_principal_strains": [-0.0018, -0.0257], "angle_as_laid_between_film_shortest_in_plane_bond_and_face_shortest_repeat_degrees": 23.7, "k_mesh": [4, 3, 1], "electron_barrier_with_HSE06_edges_eV": null, "ceramic_HSE06_gap_on_its_mesh_eV": 3.39, "barrier_range_over_the_middle_atoms_eV": null, "barrier_definition": "The bulk's HSE06 conduction edge, lined up on the electrostatic potential at the slab's middle atoms, less the slab's r²SCAN+rVV10 Fermi level. The range is the span of those atoms' line-ups. That span is between single sites of a thin, relaxed slab, and isn't the mean's error. In 173 test designs the innermost atoms alone moved the mean by at most about 0.25 eV.", "bulk_HSE06_and_r2SCAN_edges_seconds_on_16_CPUs": 7, "structure_relaxed_by_PET_MAD": {"cell_angstrom": [[-6.482, 2.952, 0.0], [-6.482, -8.855, 0.0], [0.0, 0.0, 28.643]], "elements": ["O", "O", "O", "O", "Ti", "Ti", "Ti", "Ti", "Ti", "Ti", "Ti", "Ti", "O", "O", "O", "O", "O", "O", "O", "O", "O", "O", "O", "O", "O", "O", "O", "O", "Ti", "Ti", "Ti", "Ti", "Ti", "Ti", "Ti", "Ti", "O", "O", "O", "O", "O", "O", "O", "O", "O", "O", "O", "O", "O", "O", "O", "O", "Ti", "Ti", "Ti", "Ti", "Ti", "Ti", "Ti", "Ti", "O", "O", "O", "O", "O", "O", "O", "O", "O", "O", "O", "O", "Pd", "Pd", "Pd", "Pd", "Pd", "Pd", "Pd", "Pd", "Pd", "Pd", "Pd", "Pd", "Pd", "Pd", "Pd", "Pd", "Pd", "Pd", "Pd", "Pd", "Pd", "Pd", "Pd", "Pd", "Pd", "Pd", "Pd", "Pd", "Pd", "Pd", "Pd", "Pd", "Pd", "Pd", "Pd", "Pd", "Pd", "Pd", "Pd", "Pd", "Pd", "Pd", "Pd", "Pd", "Pd", "Pd", "Pd", "Pd"], "positions_angstrom": [[-9.721, -5.894, 5.5], [-9.721, -2.942, 5.5], [-3.239, 0.01, 5.5], [-3.239, -2.942, 5.5], [-6.48, -5.902, 6.844], [-6.48, -2.95, 6.844], [-12.962, -5.902, 6.844], [-6.48, 0.002, 6.844], [-9.721, -4.412, 6.58], [-3.239, -4.412, 6.58], [-9.721, -7.364, 6.58], [-3.239, -1.46, 6.58], [-11.76, -4.42, 6.556], [-5.279, -4.42, 6.556], [-5.279, 1.484, 6.556], [-5.279, -1.468, 6.556], [-7.681, -4.42, 6.554], [-7.681, -1.468, 6.554], [-7.681, -7.371, 6.554], [-1.199, -1.468, 6.554], [-9.721, -5.902, 8.021], [-9.721, -2.95, 8.021], [-3.239, 0.001, 8.021], [-3.239, -2.95, 8.021], [-6.482, -5.902, 8.69], [-6.482, -2.95, 8.69], [-6.482, -8.854, 8.69], [-6.482, 0.002, 8.69], [-9.723, -5.904, 9.963], [-9.723, -2.952, 9.963], [-3.241, 0.0, 9.963], [-3.241, -2.952, 9.963], [-6.482, -4.428, 9.963], [-6.482, -1.476, 9.963], [-6.482, -7.38, 9.963], [-6.482, 1.476, 9.963], [-8.454, -4.428, 9.963], [-8.454, -1.476, 9.963], [-8.454, -7.38, 9.963], [-1.972, -1.476, 9.963], [-10.991, -4.428, 9.963], [-4.509, -4.428, 9.963], [-4.509, 1.476, 9.963], [-4.509, -1.476, 9.963], [-6.474, -5.904, 11.265], [-6.478, -2.952, 11.272], [-6.478, -8.856, 11.261], [-6.483, -0.005, 11.27], [-9.72, -5.901, 11.951], [-9.72, -2.946, 11.968], [-3.239, -0.013, 11.954], [-3.239, -2.963, 11.979], [-6.507, -5.903, 13.154], [-6.454, -2.948, 13.158], [-6.44, -8.858, 13.149], [-6.503, -0.001, 13.16], [-9.717, -4.419, 13.245], [-3.242, -4.416, 13.296], [-9.713, -7.377, 13.239], [-3.229, -1.473, 13.272], [-11.724, -4.434, 13.349], [-5.243, -4.427, 13.364], [-5.245, 1.472, 13.328], [-5.248, -1.483, 13.375], [-7.706, -4.438, 13.342], [-7.704, -1.48, 13.388], [-7.705, -7.381, 13.332], [-1.226, -1.476, 13.337], [-9.718, -5.926, 14.481], [-9.691, -2.982, 14.457], [-3.246, 0.022, 14.439], [-3.222, -2.938, 14.499], [-12.183, -3.384, 16.242], [-15.934, -0.65, 16.426], [-13.228, -0.922, 16.245], [-13.753, -5.605, 16.251], [-17.563, -2.891, 16.272], [-14.846, -3.123, 16.279], [-15.341, -7.872, 16.377], [-19.155, -5.12, 16.22], [-16.475, -5.405, 16.427], [-17.046, -10.034, 16.418], [-20.745, -7.335, 16.295], [-18.11, -7.587, 16.308], [-13.458, -2.523, 18.558], [-10.773, -2.748, 18.649], [-14.515, -0.046, 18.631], [-15.051, -4.715, 18.628], [-12.353, -4.983, 18.56], [-16.143, -2.247, 18.62], [-16.685, -6.947, 18.662], [-13.978, -7.174, 18.578], [-17.753, -4.475, 18.602], [-18.327, -9.146, 18.627], [-15.595, -9.403, 18.661], [-19.38, -6.675, 18.59], [-14.732, -1.6, 20.896], [-12.032, -1.846, 20.896], [-9.331, -2.092, 20.896], [-16.353, -3.814, 20.896], [-13.652, -4.06, 20.896], [-10.951, -4.306, 20.896], [-17.973, -6.028, 20.896], [-15.272, -6.274, 20.896], [-12.572, -6.52, 20.896], [-19.594, -8.242, 20.896], [-16.893, -8.488, 20.896], [-14.192, -8.734, 20.896], [-12.212, -3.404, 23.143], [-15.993, -0.698, 23.143], [-13.292, -0.944, 23.143], [-13.832, -5.618, 23.143], [-17.613, -2.912, 23.143], [-14.912, -3.158, 23.143], [-15.452, -7.832, 23.143], [-19.234, -5.126, 23.143], [-16.533, -5.372, 23.143], [-17.073, -10.046, 23.143], [-20.854, -7.34, 23.143], [-18.153, -7.586, 23.143]]}, "structure_relaxed_by_DFT": {"cell_angstrom": [[-6.482, 2.952, 0.0], [-6.482, -8.855, 0.0], [0.0, 0.0, 41.71]], "elements": ["O", "O", "O", "O", "Ti", "Ti", "Ti", "Ti", "Ti", "Ti", "Ti", "Ti", "O", "O", "O", "O", "O", "O", "O", "O", "O", "O", "O", "O", "O", "O", "O", "O", "Ti", "Ti", "Ti", "Ti", "Ti", "Ti", "Ti", "Ti", "O", "O", "O", "O", "O", "O", "O", "O", "O", "O", "O", "O", "O", "O", "O", "O", "Ti", "Ti", "Ti", "Ti", "Ti", "Ti", "Ti", "Ti", "O", "O", "O", "O", "O", "O", "O", "O", "O", "O", "O", "O", "O", "O", "O", "O", "Ti", "Ti", "Ti", "Ti", "Ti", "Ti", "Ti", "Ti", "O", "O", "O", "O", "O", "O", "O", "O", "O", "O", "O", "O", "O", "O", "O", "O", "Ti", "Ti", "Ti", "Ti", "Ti", "Ti", "Ti", "Ti", "O", "O", "O", "O", "O", "O", "O", "O", "O", "O", "O", "O", "O", "O", "O", "O", "Ti", "Ti", "Ti", "Ti", "Ti", "Ti", "Ti", "Ti", "O", "O", "O", "O", "O", "O", "O", "O", "O", "O", "O", "O", "O", "O", "O", "O", "Ti", "Ti", "Ti", "Ti", "Ti", "Ti", "Ti", "Ti", "O", "O", "O", "O", "O", "O", "O", "O", "O", "O", "O", "O", "Pd", "Pd", "Pd", "Pd", "Pd", "Pd", "Pd", "Pd", "Pd", "Pd", "Pd", "Pd", "Pd", "Pd", "Pd", "Pd", "Pd", "Pd", "Pd", "Pd", "Pd", "Pd", "Pd", "Pd", "Pd", "Pd", "Pd", "Pd", "Pd", "Pd", "Pd", "Pd", "Pd", "Pd", "Pd", "Pd", "Pd", "Pd", "Pd", "Pd", "Pd", "Pd", "Pd", "Pd", "Pd", "Pd", "Pd", "Pd"], "positions_angstrom": [[-9.628, -5.882, 5.473], [-9.628, -2.93, 5.473], [-3.146, 0.022, 5.473], [-9.627, 0.022, 5.473], [-6.387, -5.882, 6.962], [-6.387, -2.93, 6.962], [0.095, 0.022, 6.962], [-6.387, 0.022, 6.962], [-9.628, -4.408, 6.533], [-9.628, -1.456, 6.533], [-3.146, 1.496, 6.533], [-9.628, 1.496, 6.533], [-11.648, -4.404, 6.628], [-11.649, -1.453, 6.628], [-5.167, 1.499, 6.627], [-11.649, 1.499, 6.627], [-7.607, -4.404, 6.628], [-7.607, -1.453, 6.628], [-1.125, 1.499, 6.628], [-7.607, 1.499, 6.628], [-9.628, -5.878, 8.021], [-9.628, -2.926, 8.021], [-3.146, 0.025, 8.021], [-9.628, 0.025, 8.021], [-6.377, -5.874, 21.781], [-6.376, -2.924, 21.784], [0.107, 0.024, 21.781], [-6.376, 0.025, 21.784], [-9.617, -5.876, 23.049], [-9.617, -2.925, 23.076], [-3.134, 0.025, 23.05], [-9.617, 0.026, 23.07], [-6.376, -4.403, 22.972], [-6.376, -1.447, 22.976], [0.105, 1.502, 22.969], [-6.374, 1.502, 22.976], [-8.33, -4.399, 23.033], [-8.331, -1.449, 23.036], [-1.849, 1.503, 23.029], [-8.331, 1.499, 23.033], [-10.902, -4.399, 23.031], [-10.902, -1.448, 23.038], [-4.421, 1.502, 23.034], [-10.902, 1.499, 23.036], [-6.367, -5.877, 24.341], [-6.378, -2.924, 24.351], [0.103, 0.029, 24.336], [-6.373, 0.022, 24.35], [-9.615, -5.868, 24.972], [-9.609, -2.921, 24.989], [-3.133, 0.018, 24.971], [-9.616, 0.022, 24.992], [-6.372, -5.88, 26.173], [-6.373, -2.926, 26.176], [0.113, 0.025, 26.168], [-6.374, 0.029, 26.186], [-9.611, -4.413, 26.342], [-9.618, -1.447, 26.355], [-3.129, 1.501, 26.298], [-9.61, 1.501, 26.343], [-11.615, -4.408, 26.41], [-11.612, -1.446, 26.414], [-5.137, 1.51, 26.384], [-11.622, 1.496, 26.438], [-7.604, -4.412, 26.412], [-7.607, -1.449, 26.44], [-1.127, 1.507, 26.388], [-7.612, 1.504, 26.4], [-9.612, -5.901, 27.515], [-9.597, -2.94, 27.494], [-3.151, 0.048, 27.473], [-9.601, 0.037, 27.52], [-3.139, -5.877, 18.515], [-3.139, -2.926, 18.515], [3.343, 0.026, 18.514], [-3.139, 0.026, 18.514], [-6.38, -5.878, 19.752], [-6.379, -2.926, 19.756], [0.103, 0.025, 19.754], [-6.38, 0.025, 19.755], [-3.139, -4.415, 19.788], [-3.139, -1.465, 19.779], [3.343, 1.495, 19.78], [-3.139, 1.49, 19.771], [-5.122, -4.402, 19.798], [-5.121, -1.45, 19.798], [1.36, 1.502, 19.798], [-5.121, 1.501, 19.797], [-7.638, -4.402, 19.8], [-7.637, -1.45, 19.801], [-1.156, 1.502, 19.8], [-7.637, 1.502, 19.801], [-3.138, -5.877, 21.059], [-3.138, -2.925, 21.06], [3.344, 0.026, 21.057], [-3.138, 0.026, 21.056], [0.099, -5.878, 15.279], [0.099, -2.926, 15.279], [6.581, 0.026, 15.278], [0.099, 0.026, 15.278], [-3.143, -5.878, 16.485], [-3.142, -2.927, 16.486], [3.339, 0.026, 16.482], [-3.142, 0.025, 16.481], [0.099, -4.402, 16.56], [0.099, -1.45, 16.559], [6.58, 1.502, 16.559], [0.098, 1.501, 16.558], [-1.864, -4.402, 16.539], [-1.864, -1.45, 16.538], [4.618, 1.502, 16.539], [-1.864, 1.502, 16.538], [-4.42, -4.401, 16.541], [-4.42, -1.449, 16.54], [2.062, 1.502, 16.54], [-4.42, 1.502, 16.54], [0.099, -5.878, 17.819], [0.099, -2.926, 17.819], [6.581, 0.026, 17.818], [0.099, 0.026, 17.818], [3.338, -5.88, 12.013], [3.338, -2.928, 12.013], [9.82, 0.024, 12.013], [3.338, 0.024, 12.013], [0.097, -5.879, 13.37], [0.097, -2.927, 13.37], [6.579, 0.025, 13.37], [0.097, 0.024, 13.369], [3.338, -4.414, 13.212], [3.338, -1.461, 13.211], [9.82, 1.491, 13.214], [3.338, 1.491, 13.212], [1.355, -4.403, 13.286], [1.355, -1.451, 13.286], [7.836, 1.501, 13.286], [1.355, 1.501, 13.286], [-1.161, -4.403, 13.288], [-1.161, -1.451, 13.287], [5.321, 1.501, 13.287], [-1.161, 1.5, 13.287], [3.338, -5.877, 14.564], [3.338, -2.925, 14.563], [9.82, 0.027, 14.564], [3.338, 0.027, 14.563], [6.577, -5.88, 8.756], [6.577, -2.928, 8.756], [13.059, 0.024, 8.756], [6.577, 0.024, 8.756], [3.335, -5.88, 9.849], [3.335, -2.928, 9.849], [9.817, 0.024, 9.849], [3.335, 0.024, 9.849], [6.575, -4.404, 10.144], [6.575, -1.452, 10.144], [13.057, 1.5, 10.145], [6.575, 1.5, 10.144], [4.624, -4.403, 10.01], [4.624, -1.451, 10.01], [11.106, 1.5, 10.01], [4.624, 1.5, 10.01], [2.049, -4.403, 10.01], [2.049, -1.451, 10.01], [8.531, 1.5, 10.011], [2.049, 1.5, 10.01], [6.577, -5.879, 11.312], [6.577, -2.928, 11.312], [13.059, 0.024, 11.312], [6.577, 0.024, 11.312], [-12.168, -3.396, 29.333], [-15.934, -0.665, 29.479], [-13.22, -0.927, 29.34], [-13.736, -5.612, 29.347], [-17.56, -2.912, 29.364], [-14.831, -3.134, 29.38], [-15.337, -7.873, 29.441], [-19.151, -5.132, 29.31], [-16.461, -5.418, 29.475], [-17.045, -10.046, 29.476], [-20.748, -7.336, 29.425], [-18.098, -7.596, 29.406], [-13.462, -2.514, 31.647], [-10.775, -2.748, 31.715], [-14.525, -0.045, 31.708], [-15.055, -4.72, 31.695], [-12.359, -4.976, 31.651], [-16.15, -2.252, 31.688], [-16.69, -6.949, 31.723], [-13.986, -7.18, 31.66], [-17.762, -4.476, 31.671], [-18.33, -9.142, 31.703], [-15.608, -9.403, 31.726], [-19.384, -6.672, 31.683], [-14.744, -1.605, 33.961], [-12.044, -1.851, 33.961], [-9.343, -2.097, 33.961], [-16.365, -3.819, 33.961], [-13.664, -4.065, 33.961], [-10.963, -4.311, 33.961], [-17.985, -6.033, 33.961], [-15.285, -6.279, 33.961], [-12.584, -6.525, 33.961], [-19.606, -8.247, 33.961], [-16.905, -8.493, 33.961], [-14.204, -8.739, 33.961], [-12.224, -3.409, 36.207], [-16.005, -0.703, 36.207], [-13.304, -0.949, 36.207], [-13.844, -5.623, 36.207], [-17.625, -2.917, 36.207], [-14.924, -3.163, 36.207], [-15.465, -7.837, 36.207], [-19.246, -5.131, 36.207], [-16.545, -5.377, 36.207], [-17.085, -10.051, 36.207], [-20.866, -7.345, 36.207], [-18.165, -7.591, 36.207]]}, "notes_on_the_results": {"warnings": ["The energies of rutile's (110) slabs swing between odd and even numbers of layers. The work to part is 0.80 J/m² on six layers and 0.88 on seven, and thicker slabs weren't tried under this film."], "why_null": "work_to_part_before_sides_relax_J_per_m2, work_to_part_by_PET_MAD_J_per_m2 and given_back_as_sides_relax_J_per_m2 weren't calculated for the slabs that give the work to part. Values of electron_barrier_with_HSE06_edges_eV and barrier_range_over_the_middle_atoms_eV that aren't known to be sound are left out."}, "run_times": ["search of a film's placings with PET-MAD (120 atoms): 80 s on 16 vCPUs (AMD EPYC).", "r²SCAN+rVV10 relaxation of a slab, 5 runs (48 to 120 atoms): 47 to 639 s each on 16 vCPUs (AMD EPYC, Intel Xeon).", "r²SCAN+rVV10 relaxation of a joined cell, 2 runs (192 to 216 atoms): 483 to 1,006 s each on 32 vCPUs (Intel Xeon).", "r²SCAN+rVV10 relaxation of a bare slab, 2 runs (144 atoms): 82 to 981 s each on 16 vCPUs (AMD EPYC, Intel Xeon).", "r²SCAN+rVV10 relaxation of a bare film in the DFT code, 4 runs (48 atoms): 61 to 101 s each on 16 vCPUs (AMD EPYC).", "r²SCAN+rVV10 relaxation of a bare slab, 2 runs (168 atoms): 84 to 144 s each on 32 vCPUs (AMD EPYC)."]}